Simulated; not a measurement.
{"material": "amorphous Ga₄₅In₃₆Sn₁₁Zn₈ oxide", "nominal_atomic_percent": {"Ga": 17.89, "In": 14.31, "O": 60.24, "Sn": 4.37, "Zn": 3.18}, "how_its_cells_were_made": "The learned potential PET-MAD-S 1.6 cooled 6 melts of about 99 atoms (starting temperature 3200 to 4000 K) at 69 to 87 K/ps, with its pressure corrected to DFT's, to 45% of their starting temperature, and then to 300 K in a few ps. VASP, in r²SCAN+rVV10 without spin, then relaxed each glass's atoms and volume at 0 K. Springs kept the hot anions from pairing. So fast a quench leaves more disorder than a real glass has, and the composition may really crystallise or unmix.", "cell": "Number 1 of 6. One cell's values scatter about the glass's.", "atoms_in_the_cell": {"Ga": 18, "In": 14, "O": 59, "Sn": 4, "Zn": 3}, "structure": {"method": "A learned potential's quench, last relaxed in r²SCAN+rVV10 by our DFT code.", "cubic_cell_side_angstrom": 10.765, "positions_angstrom": {"Ga": [[7.66, 2.33, 10.12], [0.48, 10.16, 9.25], [2.69, 1.86, 1.26], [0.31, 0.58, 5.07], [3.17, 3.27, 8.98], [2.08, 7.81, 8.53], [9.8, 3.75, 1.65], [9.56, 8.82, 0.86], [5.64, 0.37, 4.9], [0.04, 2.64, 10.03], [8.44, 6.19, 2.19], [6.39, 5.0, 0.32], [0.32, 8.5, 6.29], [1.82, 5.25, 6.64], [5.6, 2.59, 7.16], [10.58, 6.11, 10.41], [8.82, 6.83, 5.25], [6.07, 10.75, 8.59]], "In": [[9.46, 3.74, 4.72], [3.66, 4.63, 1.68], [3.49, 7.62, 5.66], [3.12, 0.05, 7.06], [5.45, 0.19, 1.36], [2.72, 10.01, 3.59], [5.39, 7.52, 2.75], [8.31, 0.25, 6.33], [2.28, 7.87, 1.01], [6.99, 2.79, 2.55], [10.36, 0.76, 1.83], [1.04, 6.4, 3.53], [6.12, 8.21, 10.67], [8.3, 4.81, 8.07]], "O": [[9.7, 1.83, 5.73], [5.43, 10.11, 10.15], [0.6, 4.01, 6.04], [4.64, 3.36, 5.57], [10.71, 1.04, 8.81], [9.45, 2.43, 2.94], [5.55, 3.94, 1.53], [6.23, 4.44, 7.29], [0.98, 1.78, 0.69], [8.14, 7.86, 6.57], [1.14, 6.9, 7.24], [8.11, 4.48, 1.59], [10.11, 5.11, 3.17], [1.36, 7.12, 10.08], [4.38, 8.74, 4.15], [1.47, 1.18, 6.38], [10.02, 9.97, 5.63], [10.53, 7.35, 4.93], [3.38, 0.2, 1.72], [7.39, 4.14, 9.82], [6.65, 1.75, 8.66], [2.86, 2.98, 2.73], [3.76, 7.55, 7.84], [9.29, 2.17, 0.27], [9.49, 3.18, 8.4], [4.29, 7.84, 0.96], [0.0, 4.39, 0.21], [5.11, 10.05, 7.12], [8.73, 5.2, 6.06], [9.87, 7.01, 1.2], [1.35, 3.27, 8.78], [7.32, 3.92, 4.27], [4.88, 5.51, 10.07], [9.25, 9.86, 2.32], [7.0, 9.85, 5.0], [6.87, 1.58, 0.84], [5.45, 6.66, 6.12], [4.87, 5.69, 3.51], [2.19, 9.68, 8.7], [3.78, 0.55, 5.0], [2.47, 5.93, 5.04], [8.24, 8.8, 10.39], [6.84, 6.63, 1.16], [6.55, 7.35, 8.72], [5.7, 1.27, 3.27], [6.41, 9.21, 2.0], [6.62, 1.5, 6.03], [9.35, 6.37, 9.05], [0.29, 9.73, 0.27], [3.3, 4.8, 7.8], [10.41, 8.9, 8.11], [7.86, 7.16, 3.68], [2.04, 9.21, 5.81], [3.4, 3.07, 0.01], [1.6, 8.39, 2.86], [1.02, 0.56, 3.44], [2.1, 5.89, 1.8], [7.71, 10.03, 8.03], [4.01, 1.92, 7.96]], "Sn": [[5.02, 6.0, 8.17], [5.8, 4.9, 5.09], [0.23, 2.46, 7.3], [8.54, 8.18, 8.51]], "Zn": [[6.3, 8.56, 6.47], [7.81, 9.27, 3.37], [3.77, 2.36, 4.21]]}}, "density": {"method": "The volume that VASP's r²SCAN+rVV10 gave after the learned potential's quench.", "known_error": "It was 4% from the measured density (root mean square) in 45 oxide glasses and dense films.", "g_per_cm3": 5.96}, "thermal_conductivity": {"method": "Calculated by the harmonic theory of Allen and Feldman, in r²SCAN+rVV10 without spin, by our plane-wave PAW DFT code. That relaxed the cell's atoms again at its volume, to 0.003 eV/Å, and found its force constants by perturbation theory, at 500 eV and Γ. They were interpolated to 4×4×4 wavevectors, with the long-ranged forces of the Born charges. A mode's diffusivity sums its couplings to the others by the heat flux, and we gave that sum's delta function a Gaussian's standard deviation of 1 meV, which is four spacings of the lower half of the modes. The modes have Bose–Einstein statistics, and the structure is frozen at every temperature. Anharmonicity, the long free paths of sound waves, any electrons' heat and a film's interfaces are left out.", "known_error": "It usually reads low, and it failed its check on films. For about 55 bulk oxide glasses at room temperature, it gave a median 0.8 of the measured value, and 0.65 to 1.1 for eight in ten. About a quarter of those were measured as diffusivities, which we multiplied by our own heat capacities. For 19 oxide and nitride films the median was 0.8 too, but that range was 0.5 to 1.6, and it predicted the changes between one laboratory's films no better than assuming none. In–Zn and In–Ga–Zn oxides read 0.45 to 0.75, and no oxide of Hf or Zr could be checked. Other temperatures are nearly unchecked, and the cold values can be much lower still, as Si₃N₄'s was at 100 K.", "cautions": ["Some of these results are doubtful; see the notes after them."], "at_300_k_w_per_m_k": 0.8, "along_x_y_and_z_at_300_k_w_per_m_k": [0.743, 0.826, 0.83], "by_temperature_w_per_m_k": {"100 K": 0.469, "150 K": 0.604, "200 K": 0.694, "250 K": 0.756, "300 K": 0.8, "400 K": 0.854, "500 K": 0.883, "600 K": 0.901}, "notes_on_the_results": {"cautions": ["In this cell, some interpolated modes away from Γ are imaginary, and are left out.", "In this cell, halving or doubling the Gaussian changes the value at 100 K by 10%."]}}, "dielectric_response": {"method": "Perturbation theory in r²SCAN+rVV10 by our DFT code, on a shifted 2×2×2 mesh, with the ions' part from the harmonic modes at Γ. One soft mode can dominate that part in a cell.", "known_error": "These weren't themselves checked against measurements. In 356 oxide cells both constants were a median 2% above those of a method in VASP, whose static constant erred by about 25% against measured oxides. That one was 1.6 to 1.8 times too high for five of nine films with much La or Zr, and only 0.4 to 0.6 of the four highest measured constants, those of Nb₂O₅, SrTa₂O₆, LaLuO₃ and a bismuth borate.", "electronic_dielectric_constant": 3.97, "static_dielectric_constant": 15.8, "mean_born_charges_e": {"Ga": 2.93, "In": 3.25, "O": -2.04, "Sn": 3.94, "Zn": 2.17}}, "run_times": ["r²SCAN+rVV10 relaxation, perturbation theory with a field and Allen–Feldman sums in our DFT code (98 atoms): 565 s on 16 vCPUs (AMD EPYC)."]}